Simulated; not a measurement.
{"formula": "TiFe", "space_group": "Pm-3m", "property": "relaxed structure and ground state", "method": {"name": "AM05", "program": "VASP 6.6.1", "in_general": "The crystal is relaxed with density functional theory in VASP, a plane-wave PAW code, using AM05, a GGA functional, with spin. DFT starts from a learned potential's guess (PET-MAD or PET-OMat) where that lies near the starting structure, and from the starting structure too where the guess goes far. A few collinear magnetic orders are tried wherever a moment survives, and the relaxation keeps the starting symmetry unless such an order lowers it. All this is at 0 K, for perfectly ordered crystals, without zero-point energy, spin–orbit coupling, a Hubbard U or long-range dispersion forces. VASP gives the energies, forces and stresses, and our own optimiser moves the atoms and the cell, with the stress corrected for the finite cutoff."}, "structure": {"cell": {"a": 2.914}, "sites": [["Ti", "1a", 0, 0, 0], ["Fe", "1b", 0.5, 0.5, 0.5]], "relaxed_in": "AM05", "starting_structure": "a measured one from the Crystallography Open Database", "before_relaxation": {"space_group": "Pm-3m", "cell": {"a": 2.976}, "sites": [["Ti", "1a", 0, 0, 0], ["Fe", "1b", 0.5, 0.5, 0.5]]}}, "values": {"volume_Å3_per_atom": 12.37, "density_g_per_cm3": 6.96, "formation_energy_eV_per_atom": -0.44, "band_gap_eV": 0.0, "magnetic_order": "none"}, "measured": ["Measured at an unlisted temperature: a = 2.976 Å (Ray et al., Metallurgical Transactions 3, 627, 1972; COD 1522778). The relaxed volume is 6.1% smaller."], "notes_on_the_results": {"notes": ["Relaxed TiFe: space group Pm-3m, 2 atoms in the primitive cell, 12.37 Å³ per atom, 6.96 g/cm³", "Neighbours: Ti has 8 Fe at 2.52 Å and 6 Ti at 2.91 Å. Fe has 8 Ti at 2.52 Å and 6 Fe at 2.91 Å.", "Formation energy: −0.440 eV per atom, from ω-Ti (space group P6/mmm; AM05 puts this form 16 meV per atom lower than hcp Ti) and hcp Fe (space group P6_3/mmc, antiferromagnetic in AM05, unlike the real metal; AM05 puts this form 46 meV per atom lower than bcc Fe).", "Magnetism: no moments. No lower state came from starting with parallel or opposed spins.", "Band gap (AM05): none, so it is a metal. Its electrons could fill whole bands, but these overlap the next by at least 1.03 eV. The density of states at the Fermi level, averaged over about 0.1 eV, is 0.25 per eV per atom."]}, "run_times": {"this_calculation": ["VASP, AM05 single point, 14 runs (light settings): from 12 s (2 atoms, 1,458 k-points) to 86 s (8 atoms, 512 k-points, spin-polarised) on 16 vCPUs (AMD EPYC), summing to 7.9 min.", "The learned potential PET-OMat, finite-difference Hessian to precondition DFT's relaxation, 2 runs (2 atoms): 8 to 10 s each on 4 vCPUs (AMD EPYC).", "VASP, AM05 relaxation, 2 runs (2 atoms, 3 steps): 36 s (2,048 k-points) and 42 s (4,394 k-points) on 16 vCPUs (AMD EPYC).", "VASP, AM05 single point with band energies (2 atoms, 2,048 k-points, bands at 176 k-points): 21 s on 16 vCPUs (AMD EPYC).", "Together these used 2.6 vCPU-hours."]}}